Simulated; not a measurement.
{"formula": "Tl2CuInF6", "space_group": "Fm-3m", "property": "refractive index and optical absorption", "method": {"name": "r²SCAN by independent particles, moved to HSE06's gap, without excitons, local fields, phonons or spin–orbit coupling", "program": "dft", "known_error": "In our tests on 54 crystals with direct gaps over 1.2 eV, it missed the refractive index measured below the gap by 3% on average, while Abbe numbers were about a quarter too high, and absorption near the edge was often only half the measured."}, "notes": ["The onsets share the error of HSE06's gap. In our tests on ten halides of Tl or Pb, HSE06 without spin–orbit coupling missed the measured gap by 0.3 eV on average, either way.", "In our tests on five halides of Tl or Pb, HSE06's gap with the coupling was 0.4 to 1.0 eV narrower than the measured one.", "The remaining notes are on the crystal's structure and ground state.", "r²SCAN puts Cu's and Ag's filled d levels too high, so such a compound's gap is typically 1 to 2 eV too narrow, and can close.", "With spin–orbit coupling a gap in r²SCAN is usually too narrow, so it needn't be nearer the real one than the gap without."], "caution": "Some of these results are doubtful; see the notes after them.", "structure": {"cell": {"a": 8.567}, "sites": [["Tl", "8c", 0.25, 0.25, 0.25], ["Cu", "4a", 0, 0, 0], ["In", "4b", 0.5, 0.5, 0.5], ["F", "24e", 0.255, 0, 0]], "relaxed_in": "r²SCAN", "starting_structure": "a calculated one from the Open Quantum Materials Database"}, "values": {"refractive_index_at_long_wavelengths": 1.96, "electronic_permittivity": 3.84, "refractive_index_at_589_nm": 2.17, "abbe_number": null, "onset_of_direct_absorption_at_1_per_μm_eV": 2.47, "onset_above_band_gap_eV": 0.26, "onset_of_direct_absorption_at_10_per_μm_eV": 2.81, "direct_absorption_at_589_nm_per_μm": 0, "efficiency_of_an_ideal_solar_cell_0.5_μm_thick_by_direct_absorption_percent": 12.6}, "ground_state": {"method": "r²SCAN", "program": "dft", "energy_above_hull_meV_per_atom": 75, "magnetic_order": "none"}, "notes_on_the_results": {"notes": ["Every transition is moved up by 1.23 eV, which makes the least direct gap 2.21 eV, as in HSE06. That is also its band gap.", "The transition across r²SCAN's least direct gap, at X, is forbidden or nearly so: its Kane energy 2|p|²/m is under 0.01 eV. No transition at that point up to 3.0 eV higher has a mean Kane energy of 1 eV.", "Up to 9 eV, the mean ε₂, smoothed by 0.1 eV, has peaks of 8.6 at 3.0 eV, 0.56 at 5.7 eV, 3.3 at 7.1 eV and 4.7 at 8.5 eV.", "The index rises by 0.3728 from 656 to 486 nm, for an Abbe number of 3.1, which doesn't count, since the crystal absorbs at or near those wavelengths.", "Sunlight (AM1.5G) offers 10.4 mA/cm² above the band gap of 2.21 eV, of which a film 500 nm thick on a mirror, with no reflection at its front, absorbs 7.2. With only the radiative loss of a perfect absorber with that gap, a film's efficiency would be 12.6%. That is as uncertain as the absorption near the edge.", "The shift exceeds the gap that it corrects, so the strength of the absorption near the edge is uncertain. If p, d or f levels of Tl form a band edge, spin–orbit coupling mixes them, which can brighten a weak or forbidden transition, though not one that parity forbids.", "Spin–orbit coupling, which is left out, narrows the least direct gap by 0.16 eV, and may move the onsets by as much. The absorption at 589 nm could then be much stronger."]}, "run_times": {"this_property": ["HSE06 single point with band energies (10 atoms, 5×5×5 k-mesh, bands at 3 k-points): 30 s on 16 vCPUs (Intel Xeon).", "r²SCAN single point with independent-particle optics (10 atoms, 6×6×6 k-mesh, 83 bands, k·p interpolation between the k-points): 21 s on 4 vCPUs (Intel Xeon).", "r²SCAN single point with independent-particle optics (10 atoms, 6×6×6 k-mesh, 1 k-point for the optics, 14 empty bands): 9 s on 4 vCPUs (Intel Xeon).", "Together these used 10 vCPU-minutes."]}}